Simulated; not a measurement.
{"formula": "Zr3FeIr2ZnAl2", "space_group": "Amm2", "property": "Bader charges", "method": {"name": "r²SCAN, with Bader's analysis of the density", "program": "our DFT code", "known_error": "In our tests on over 100 crystals, our DFT code's and VASP's mean charges of an element differed by 0.01 e in the median, and by about 0.3 e at most, in perchlorates, where our DFT code's match a calculation with all the electrons."}, "notes": ["A Bader charge is not an oxidation state: in a salt it's usually smaller, and in an alloy it also counts how the atoms share the space.", "Our own script averages the atoms' charges, and gives any maximum of the density on a bond between two like atoms of a non-metal or metalloid to those atoms.", "Electrons between the atoms, as in an electride, count as an atom's unless the density has a maximum there.", "The values leave out spin–orbit coupling.", "The remaining notes are on the crystal's structure and ground state.", "r²SCAN puts the magnetic metals Cr, Fe and Co too low in energy beside many of their compounds, so one that has been made can seem unstable, most of all where that element is among its competing phases.", "r²SCAN can give a metal moments that are too large, or that the real one lacks, and can choose the wrong order."], "structure": {"cell": {"a": 3.259, "b": 12.687, "c": 7.327}, "sites": [["Zr", "2a", 0, 0, 0], ["Zr", "4d", 0, 0.1937, 0.4081], ["Fe", "2a", 0, 0, 0.6129], ["Ir", "4e", 0.5, 0.1695, 0.1023], ["Zn", "2b", 0.5, 0, 0.3371], ["Al", "4e", 0.5, 0.1332, 0.7396]], "relaxed_in": "r²SCAN", "starting_structure": "a calculated one from the Open Quantum Materials Database"}, "values": {"mean_charges_e": {"Zr": 1.59, "Fe": -1.81, "Ir": -2.55, "Zn": -0.27, "Al": 1.2}, "mean_basin_volumes_Å3": {"Zr": 13.6, "Fe": 21.5, "Ir": 26.7, "Zn": 15.7, "Al": 10.1}}, "ground_state": {"method": "r²SCAN", "program": "our DFT code", "energy_above_hull_meV_per_atom": 119, "magnetic_order": "antiferromagnetic"}, "run_times": {"this_property": ["Our DFT code, r²SCAN single point with Bader charges (36 atoms, 240 k-points, spin-polarised): 30 min on 16 vCPUs (Intel Xeon)."]}}